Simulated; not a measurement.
{"property": "binding of a point defect to a dislocation", "host": "AlAs", "host_structure": "zinc-blende", "dislocation": "90° Shockley partial", "burgers_vector": "1/6⟨112⟩, 2.32 Å long", "line": "⟨110⟩", "glide_plane": "{111}", "core": "Al core", "form": "glide set, with the double-period reconstruction", "defect": "Zn in place of Al", "series": ["Substitutes for Al, and its vacancy, at the 90° Shockley partial (Al core; double period) in AlAs, by defect", "Zn in place of Al at the dislocations of AlAs, by dislocation"], "definition": "The defect's energy in the perfect crystal less that at its best place found at the core, each over the same cell without it, so that a positive value means attraction. The defect is defined by the atoms added and removed, and may take any shape. The main value has the Fermi level at the middle of each method's own gap, and on each side the charge that HSE06 makes stable there, among those found. The cores' own bands keep their filling.", "cell": "A periodic cell of 576 atoms, 16.1 Å long along the line, has two straight dislocations of opposite sign, joined by a ribbon of intrinsic stacking fault. Each lies 20 Å from the nearest other, and the cell was strained to cancel its mean stress, except along the line. The two cores are chemically unlike, and can carry opposite charges, which shifts each one's electrostatic potential. One dislocation takes the defect.", "method": "Plane-wave PAW DFT in our DFT code, at 0 K, with no vibrations or spin–orbit coupling. Every run has a cutoff of 330 eV (the middle of its fade, and below the program's default for many elements), with our DFT code's larger frozen core for As, and Gaussian smearing of 0.01 eV. r²SCAN relaxed the structures, at its own lattice. The values in HSE06 and a dielectric-dependent r²SCAN hybrid (12.1% exact exchange, which is 1/ε∞ in r²SCAN) are single points on those. Each supercell's energy follows our DFT code's search for lower electronic states, magnetic ones included. The reference is a perfect supercell of 576 atoms with the same length along the line. Forces are under 0.02 eV/Å, at the k-point (¼, ¼, ¼). Charged cells have Kumagai and Oba's correction, with r²SCAN's static permittivity (a mean of 10.3), and the two cells are aligned by the potential at the atoms farthest from the cores. A charge counts only where our own test finds its carriers bound to the defect, and not spread through the cell or along a core. A carrier that only a hybrid's own relaxation would trap is missed.", "search": "At the core the learned potential PET-MAD made 64 relaxations, from unlike sites and from random leaps. At each charge of the main search another learned potential relaxed 44 starts. DFT relaxed 32 structures: the lowest of those and some sites picked for their strain or bonding, and at other charges its own lowest and some with a bond opened, and some for their likeness to the crystal's best. The perfect crystal was searched likewise, with 6 in DFT.", "known_errors": "This kind of calculation missed its small check against measurements. In Si, r²SCAN binds neutral O 44% and neutral B 90% more strongly than measured, and neutral Au 53% more weakly, though measurements average over sites. A weaker check of sites, mostly against images of nitride alloys, passed with 9 of 10: in eight cases in GaN, AlN and diamond (four from one experiment) r²SCAN puts the solute on the observed side of the core, as its size alone would, and in GaN it picks the dislocation that gathers more Al, but not the one that gathers more Mg. Binding energies in other hosts, and the charge levels, are unchecked. In 15 repeats, a cell with 1.8 times the atoms changed r²SCAN's binding by 0.025 eV (3%) on average, and by up to 0.08 eV (20%) for a charged dopant in GaAs. In 5, a longer line changed it by 0.016 eV (1%) on average. In 29 random cases, two searches from different seeds, one twice as wide and neither with exchanges of atoms, gave main values within 0.05 eV in 25. For a vacancy and an interstitial in SiC they differed by 0.6 and 0.7 eV (19 and 66%). In 6 cases the energy at some charge differed by over 0.1 eV, so the other charges and the levels are less sure. On 67 bindings in 14 semiconductors, r²SCAN in VASP differed by 0.024 eV (2%) on average, and at most by 0.18 eV (43%), for Cu in InP. That leaves out five in which VASP ended in another spin state, and those in which it gave no value. In 58 tests of r²SCAN, PBEsol and RPBE on small cells, these settings gave forces within 0.5% of those at 600 eV with the default cores.", "doubts": ["A charged defect's binding here includes the electrostatic potential of a charged line, which depends on the distance to the other core, and in a real crystal on its screening."], "charge": {"at_the_core": 1, "in_the_perfect_crystal": -1}, "binding_energy_eV": {"r²SCAN": 0.69, "HSE06": 0.86, "dielectric-dependent r²SCAN hybrid": 0.82}, "agreement": "All find attraction. They span 0.17 eV, or 22% of their mean size.", "by_charge": {"+3": {"r²SCAN at the core": "3 As at 2.36–2.43 Å, 0.0 μB, but not stable while the clean core is neutral, so the core itself may hold these carriers", "r²SCAN in the perfect crystal": "not calculated"}, "+2": {"r²SCAN at the core": "3 As at 2.37–2.38 Å, 1.0 μB, but not stable while the clean core is neutral, so the core itself may hold these carriers", "r²SCAN in the perfect crystal": "not calculated"}, "+1": {"r²SCAN at the core": "3 As at 2.37–2.38 Å, 0.0 μB", "r²SCAN in the perfect crystal": "leaves holes in a band"}, "0": {"r²SCAN at the core": "4 As at 2.48–2.52 Å, 1.0 μB", "r²SCAN in the perfect crystal": "4 As at 2.44–2.47 Å, 0.9 μB", "binding_eV": {"r²SCAN": 0.88}}, "−1": {"r²SCAN at the core": "4 As at 2.49–2.54 Å, 0.0 μB", "r²SCAN in the perfect crystal": "4 As at 2.45 Å, 0.0 μB", "binding_eV": {"r²SCAN": -0.12, "HSE06": -0.09}}}, "charge_levels": {"about": "Transitions between the charges that count, in eV above the perfect crystal's valence edge, so with no shallow, hydrogen-like ones. HSE06 has only the charges that r²SCAN makes stable in or near its gap, at the core or in the crystal. The core's are given only within the window in which the clean core stays neutral, as judged by the clean array's bands and by opening a bond to trap two carriers. Here it's narrowed by a deeper trap, which separate runs found by relaxing a guest's charged form without the guest.", "r²SCAN": {"crystal's_gap": 1.81, "in_the_perfect_crystal": {"0/−1": 0.1}, "window": [0.81, 1.29], "at_the_core": "none found", "binding_eV_with_the_Fermi_level_at_the_window's_ends": [0.88, -0.08]}, "HSE06": {"crystal's_gap": 2.09, "in_the_perfect_crystal": {"0/−1": 0.12}, "window": [0.97, 1.68], "at_the_core": {"+1/−1": 1.52}, "binding_eV_with_the_Fermi_level_at_the_window's_ends": [1.0, -0.09]}}, "by_place": {"about": "r²SCAN's binding at each unlike place that it relaxed, with the charge −1 there and in the perfect crystal. It leaves out 5 where the defect didn't hold that charge or the other dislocation changed, which may be lower.", "columns": ["x from the core's middle (Å)", "y", "the clean site's volume (% over the crystal's)", "nearest atoms", "binding (eV)"], "rows": [[9.2, -9.4, 0.0, "4 As at 2.45–2.46 Å", -0.01, "between the dislocations"], [-0.3, -2.8, 6.4, "4 As at 2.49–2.54 Å", -0.12], [3.5, -2.8, 2.5, "4 As at 2.45–2.55 Å", -0.12], [3.5, -2.8, 3.3, "4 As at 2.46–2.53 Å", -0.13], [-3.8, -2.8, 4.7, "4 As at 2.47–2.50 Å", -0.13], [2.2, 3.7, -3.0, "4 As at 2.42–2.45 Å", -0.4], [-1.3, 3.8, -5.0, "4 As at 2.43–2.46 Å", -0.45]]}, "structures_in_r²SCAN": {"about": "Of the main states. Atoms are given in Å from the guest, with z along the line, and at the core y normal to {111}. The crystal's nearest neighbours are 2.46 Å apart. A Löwdin charge depends on its basis, and suits only a comparison of the two places.", "clean_core": {"period_ang": 8.03, "in_8.03_ang_of_line": {"rings_of_3_4_5_or_7_atoms": {"5": 4, "7": 8}, "atoms_without_their_four_usual_neighbours": {"Al bonded to 1 Al and 3 As": 4}}, "shortest_and_longest_bonds_ang": {"Al–As": [2.4, 2.6], "Al–Al": [2.57, 2.58]}, "least_and_greatest_bond_angle_deg": [92, 136]}, "at_the_core": {"ang_from_the_core's_middle": 3.4, "side": "the extra half-plane's (compressed)", "clean_site's_Voronoi_volume_percent_over_the_crystal's": 6.2, "clean_site's_neighbours": {"Al": 1, "As": 3}, "electron's_potential_energy_at_the_clean_site_over_the_far_atoms'_eV": 1.02, "nearest_atoms": "3 As at 2.37–2.38 Å", "ang_off_its_site": 0.55, "host_atoms_that_moved_over_0.3_bonds": 0, "Lowdin_charge_e": 1.2, "moment_added_to_the_cell_muB": 0.0, "charge_correction_eV": 0.07, "atoms": ["Zn 0.00 0.00 0.00", "As -0.15 2.36 -0.02", "As 0.64 -1.08 -2.01", "As 0.64 -1.08 2.03", "Al 2.98 -0.26 2.01", "Al 2.98 -0.26 -2.02", "Al 2.17 3.08 -0.01", "Al -3.37 0.00 1.83", "Al -1.21 3.13 2.01", "Al -1.20 3.10 -2.08", "Al 0.22 -3.50 1.98", "Al 0.23 -3.50 -2.00", "Al -0.36 -0.22 4.06", "Al -0.34 -0.26 -4.06", "As -4.00 -1.00 -0.26", "As 4.09 -1.08 0.00", "As 3.26 2.20 1.99", "As 3.27 2.20 -2.01"]}, "in_the_perfect_crystal": {"nearest_atoms": "4 As at 2.45 Å", "ang_off_its_site": 0.0, "host_atoms_that_moved_over_0.3_bonds": 0, "Lowdin_charge_e": 1.26, "moment_added_to_the_cell_muB": 0.0, "charge_correction_eV": 0.08, "atoms": ["Zn 0.00 0.00 0.00", "As 1.16 -0.82 2.00", "As 1.16 -0.82 -2.00", "As 0.00 2.45 0.00", "As -2.31 -0.82 0.00", "Al 0.02 -0.02 3.99", "Al 2.28 3.28 0.00", "Al -2.33 -3.25 0.00", "Al 3.45 -0.02 2.02", "Al -1.14 3.28 1.98", "Al 0.02 -0.02 -3.99", "Al 1.16 -3.25 2.02", "Al -1.14 3.28 -1.98", "Al 3.45 -0.02 -2.02", "Al -3.47 -0.02 1.98", "Al 1.16 -3.25 -2.02", "Al -3.47 -0.02 -1.98"]}}, "run_times": ["r²SCAN relaxation of the host alone in the dipole's cell, with a search for lower electronic states, in our DFT code (576 atoms): 30 s on one H100.", "a search of a defect's sites and shapes, with the learned potential PET-MAD, 2 runs (576 atoms): 162 to 204 s each on 16 vCPUs (Intel Xeon).", "r²SCAN relaxation of the defect in the dipole's cell, with a search for lower electronic states, in our DFT code, 32 runs (576 atoms): 29 to 158 s each on one H100.", "relaxations with a learned potential, and not DFT, 8 runs (576 atoms): 3 to 10 s each on one shared H100.", "r²SCAN relaxation of the host after the guest has left, in the dipole's cell, with a search for lower electronic states, in our DFT code (576 atoms): 43 s on one H100.", "HSE06 single point of the defect in the dipole's cell, with a search for lower electronic states, in our DFT code, 4 runs (576 atoms): 50 to 53 s each on one H100.", "HSE06 single point of the host alone in the dipole's cell, with a search for lower electronic states, in our DFT code (576 atoms): 49 s on one H100.", "r²SCAN relaxation of carriers that the clean core traps, in the dipole's cell, with a search for lower electronic states, in our DFT code, 2 runs (576 atoms): 29 to 52 s each on one H100.", "HSE06 single point of carriers that the clean core traps, in the dipole's cell, with a search for lower electronic states, in our DFT code (576 atoms): 49 s on one H100.", "dielectric-dependent r²SCAN hybrid single point of the defect in the dipole's cell, with a search for lower electronic states, in our DFT code (576 atoms): 69 s on one H100.", "dielectric-dependent r²SCAN hybrid single point of the host alone in the dipole's cell, with a search for lower electronic states, in our DFT code (576 atoms): 77 s on one H100.", "r²SCAN relaxation of the host alone in the perfect supercell, with a search for lower electronic states, in our DFT code (576 atoms): 24 s on one H100.", "r²SCAN relaxation of the defect in the perfect supercell, with a search for lower electronic states, in our DFT code, 6 runs (576 atoms): 28 to 52 s each on one H100.", "HSE06 single point of the defect in the perfect supercell, with a search for lower electronic states, in our DFT code, 2 runs (576 atoms): 50 to 63 s each on one H100.", "HSE06 single point of the host alone in the perfect supercell, with a search for lower electronic states, in our DFT code (576 atoms): 50 s on one H100.", "dielectric-dependent r²SCAN hybrid single point of the defect in the perfect supercell, with a search for lower electronic states, in our DFT code (576 atoms): 72 s on one H100.", "dielectric-dependent r²SCAN hybrid single point of the host alone in the perfect supercell, with a search for lower electronic states, in our DFT code (576 atoms): 72 s on one H100."]}